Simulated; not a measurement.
{"formula": "Cs2MnI2Br4", "space_group": "I4/mmm", "property": "Bader charges", "method": {"name": "r²SCAN+U+rVV10 (U = 1.7 eV on Mn), with Bader's analysis of the density", "program": "our DFT code", "known_error": "In our tests on over 100 crystals, our DFT code's and VASP's mean charges of an element differed by 0.01 e in the median, and by about 0.3 e at most, in perchlorates, where our DFT code's match a calculation with all the electrons."}, "notes": ["A Bader charge is not an oxidation state: in a salt it's usually smaller, and in an alloy it also counts how the atoms share the space.", "Our own script averages the atoms' charges, and gives any maximum of the density on a bond between two like atoms of a non-metal or metalloid to those atoms.", "The values leave out spin–orbit coupling.", "The remaining notes are on the crystal's structure and ground state.", "In our tests on five chlorides and bromides, the gap in r²SCAN with a U was up to 1.5 eV too narrow.", "With spin–orbit coupling a gap in r²SCAN+U+rVV10 is usually too narrow, so it needn't be nearer the real one than the gap without.", "r²SCAN+U+rVV10 can choose the wrong magnetic order, or give one to a crystal that really has none."], "caution": "The crystal's structure or ground state is in some doubt; see the notes after the results.", "structure": {"cell": {"a": 8.299, "c": 9.237}, "sites": [["Cs", "4d", 0, 0.5, 0.25], ["Mn", "2a", 0, 0, 0], ["I", "4e", 0, 0, 0.3234], ["Br", "8h", 0.2097, 0.2097, 0]], "relaxed_in": "r²SCAN+U+rVV10 (U = 1.7 eV on Mn)", "starting_structure": "a calculated one from the Alexandria database"}, "values": {"mean_charges_e": {"Cs": 0.85, "Mn": 1.33, "I": -0.34, "Br": -0.59}, "mean_basin_volumes_Å3": {"Cs": 38.1, "Mn": 11.2, "I": 43.8, "Br": 35.8}}, "ground_state": {"method": "r²SCAN+U+rVV10", "program": "our DFT code", "energy_above_hull_meV_per_atom": 109, "magnetic_order": "ferromagnetic"}, "notes_on_the_results": {"notes": ["The remaining notes are on the crystal's structure and ground state.", "The crystal's relaxation moved far from the starting structure."]}, "run_times": {"this_property": ["Our DFT code, r²SCAN+U+rVV10 single point with Bader charges (9 atoms, 128 k-points, spin-polarised): 91 s on 4 vCPUs (Intel Xeon)."]}}